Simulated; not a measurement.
{"formula": "La2Rh3Al9", "space_group": "Cmcm", "property": "surface energy and work function", "of": {"face": "(1 0 0)", "termination": "LaRhAl2, with Al at 0.83 Å beneath it as cut"}, "method": {"name": "r²SCAN on a slab", "program": "dft", "known_error": "In our r²SCAN tests, work functions were 0.2 eV too low on average and up to 0.7 (37 faces of 16 crystals), and five elements' mean surface energies within 21% of measurement; compounds' are untested."}, "notes": ["The surface stress is rough: in our test on one face of a metal, it went from 0.8 to 1.9 N/m with the mesh and the thickness.", "The cut breaks 16.1 La–Al (3.11 to 3.22 Å), 10.7 La–Rh (3.52 Å), 10.7 Rh–Al (2.62 Å) and 5.4 Al–Al (2.90 Å) bonds per nm², for the two new faces together.", "The slab is bare and stoichiometric. A learned potential (PET-OMat) chose its cut and starting positions, from which r²SCAN relaxed it. A reconstruction may have been missed, and no other thickness was tried."], "structure": {"cell": {"a": 13.163, "b": 7.738, "c": 9.626}, "sites": [["La", "8g", 0.1611, 0.167, 0.25], ["Rh", "4a", 0, 0, 0], ["Rh", "8e", 0.3293, 0, 0], ["Al", "4c", 0, 0.8658, 0.25], ["Al", "8f", 0, 0.3346, 0.0362], ["Al", "8g", 0.1027, 0.5573, 0.25], ["Al", "16h", 0.1659, 0.1702, 0.5733]], "relaxed_in": "r²SCAN", "starting_structure": "a calculated one from the Materials Project", "slab": {"atoms": 56, "thickness_A": 13.2, "surface_cell": {"a": 7.74, "b": 9.63, "gamma": 90.0}}}, "values": {"surface_energy_J_per_m2": 1.42, "work_function_eV": 3.58, "tensile_surface_stress_averaged_over_directions_N_per_m": 2.0, "outer_atoms_move_out_from_slab_middle_A": {"La": 0.29, "Al": -0.06, "Rh": -0.18}}, "ground_state": {"method": "r²SCAN", "program": "dft", "energy_above_hull_meV_per_atom": 0, "magnetic_order": "none"}, "run_times": {"this_property": ["The learned potential PET-OMat, first guess at the structure, which DFT may not use (28 atoms): 7 s on 4 vCPUs (AMD EPYC).", "The learned potential PET-OMat, screening and relaxations of candidate slabs, 4 runs: from 66 s (at most 112 atoms, 1 face) to 4.1 min (at most 112 atoms, 12 faces) on 16 vCPUs, summing to 8.5 min.", "r²SCAN relaxation in a fixed cell, 3 runs (56 atoms, cell with vacuum): from 37 s (20 k-points, 5 steps) to 1.8 min (25 k-points, 6 steps) on 16 vCPUs (Intel Xeon), summing to 4.1 min.", "r²SCAN single point, 6 runs: from 68 s (56 atoms, 42 k-points, cell with vacuum) to 88 s (28 atoms, 420 k-points) on 16 vCPUs (Intel Xeon), summing to 7.8 min.", "Together these used 5.5 vCPU-hours.", "These runs were for 3 cuts of its faces together."]}}